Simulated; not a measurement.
{"formula": "SrEr2S4", "space_group": "Pnma", "property": "surface energy and band edges", "of": {"face": "(1 0 0)", "termination": "Sr, with S at 0.42 Å beneath it as cut"}, "method": {"name": "r²SCAN on a slab, with HSE06 for the band edges that are marked so", "program": "our DFT code", "known_error": "In our tests on ten faces, ionisation energies were on average 0.4 eV off in HSE06 and 0.8 in r²SCAN, and up to 1.1 and 1.7 too low (MgO), and seven faces' affinities 0.3 and 0.4 eV off on average, and up to 0.9 and 1.2; the surface energy is untested."}, "notes": ["The cut breaks 10.7 Sr–S (3.10 to 3.29 Å) and 3.6 Er–S (2.73 Å) bonds per nm², for the two new faces together.", "The band edges leave out the 4f levels of Er, which may really lie in the gap and set the ionisation energy or the affinity.", "The slab is bare and stoichiometric. A learned potential (PET-OMat) chose its cut and starting positions, from which r²SCAN relaxed it, with its middle held. A reconstruction may have been missed.", "The remaining notes are on the crystal's structure and ground state.", "Er is calculated as trivalent, with its 4f electrons held in the core, so their moment and levels are left out. Its PAW file is pslibrary's, regenerated with an added f projector that was set by agreement with VASP.", "The gap in r²SCAN is usually too narrow, but the 4f levels that are left out, above all Pr's and Tb's, can really lie inside a wide gap, and make the real one narrower still."], "values": {"surface_energy_J_per_m2": 0.68, "ionisation_energy_eV": 4.86, "electron_affinity_eV": 2.66, "ionisation_energy_hse06_eV": 5.2, "electron_affinity_hse06_eV": 2.49, "gap_at_face_eV": 2.2, "tensile_surface_stress_averaged_over_directions_N_per_m": -0.3, "outer_atoms_move_out_from_slab_middle_A": {"Sr": -0.45}}, "structure": {"cell": {"a": 11.975, "b": 3.95, "c": 14.222}, "sites": [["Sr", "4c", 0.2412, 0.25, 0.1627], ["Er", "4c", 0.0649, 0.25, 0.3895], ["Er", "4c", 0.0819, 0.25, 0.8999], ["S", "4c", 0.0867, 0.25, 0.5773], ["S", "4c", 0.2941, 0.25, 0.8288], ["S", "4c", 0.3722, 0.25, 0.5276], ["S", "4c", 0.475, 0.25, 0.2841]], "relaxed_in": "r²SCAN", "starting_structure": "a calculated one from the Materials Project", "slab": {"atoms": 56, "thickness_A": 23.9, "surface_cell": {"a": 3.95, "b": 14.22, "gamma": 90.0}}}, "ground_state": {"method": "r²SCAN", "program": "our DFT code", "energy_above_hull_meV_per_atom": 0, "magnetic_order_without_4f_moments": "none"}, "run_times": {"this_property": ["The learned potential PET-OMat, first guess at the structure, which DFT may not use (28 atoms): 12 s on 4 vCPUs (Intel Xeon).", "The learned potential PET-OMat, screening and relaxations of candidate slabs, 3 runs (at most 128 atoms): from 45 s (1 face) to 7.2 min (13 faces) on 16 vCPUs (AMD EPYC), summing to 10 min.", "Our DFT code, r²SCAN relaxation in a fixed cell, 6 runs (cell with vacuum): from 23 s (28 atoms, 10 k-points, 5 steps) to 1.7 min (84 atoms, 5 k-points, 7 steps) on 16 vCPUs (AMD EPYC), summing to 5.3 min.", "Our DFT code, r²SCAN single point, 7 runs (28 atoms): from 35 s (4 k-points, cell with vacuum) to 67 s (12 k-points, cell with vacuum) on 4 vCPUs (AMD EPYC), summing to 5.6 min.", "Our DFT code, r²SCAN single point, 5 runs (12 k-points, cell with vacuum): from 30 s (56 atoms) to 1.8 min (84 atoms) on 16 vCPUs (AMD EPYC), summing to 5.8 min.", "Our DFT code, r²SCAN single point with band energies, 3 runs (12 k-points, cell with vacuum): from 76 s (56 atoms, bands at 21 k-points) to 3.2 min (84 atoms, bands at 15 k-points) on 16 vCPUs (AMD EPYC), summing to 5.9 min.", "Our DFT code, r²SCAN single point with band energies (28 atoms, 12 k-points, bands at 1 k-point): 19 s on 4 vCPUs (AMD EPYC).", "Our DFT code, HSE06 single point (28 atoms, 12 k-points): 2.0 min on 32 vCPUs (AMD EPYC).", "Our DFT code, HSE06 single point, 2 runs (28 atoms, cell with vacuum): 3.5 min (4 k-points) and 9.4 min (8 k-points) on 16 vCPUs (AMD EPYC).", "Together these used 12 vCPU-hours.", "These runs were for 3 cuts of its faces together."]}}